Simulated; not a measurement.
{"material": "AlN with Zn on 4.17% of the cation sites and Sn on 4.17% of the cation sites, stress-free", "wanted": "its permittivity, stiffness and piezoelectric constants", "series": ["AlN with 2 Zn on cation sites and 2 X on cation sites, in a cell of 48 formula units, stress-free: the element X changes", "AlN with 2 X on cation sites and 2 Sn on cation sites, in a cell of 48 formula units, stress-free: the element X changes", "AlN with n Zn on cation sites and n Sn on cation sites, in a cell of 48 formula units, stress-free: the number n changes"], "method": "Plane-wave PAW DFT in our DFT code, at 0 K, in a neutral periodic cell of 48 formula units, Al44Zn2Sn2N48, with a smooth cutoff centred at 570 eV (510 in HSE06). Structures were searched with the learned potential PET-MAD, and relaxed on the forces of r²SCAN+rVV10. The cations are in one fixed quasi-random arrangement. The cell's a and c are relaxed, and it keeps its hexagonal shape. Values in r²SCAN, PBEsol, LDA and HSE06 are each relaxed again in that functional, on its own lattice. Gaps are between the last filled and the first empty level on four k-points that include Γ, after a search for lower electronic states. Optical permittivities and Born charges are by perturbation theory, on k-points that our DFT code refines. The ions' harmonic response, the stiffness and the Berry phases are by finite differences on the k-point (¼, ¼, ¼), and in HSE06 on those four points.", "definitions": "Permittivities are relative and at fixed strain, stiffnesses are at fixed field, and piezoelectric constants are the proper ones. All are those of one domain, with no part from moving walls, hopping defects or a change of phase. Axis 3 is c, from a cation to the anion that it bonds along c, and the tensors are averaged about it. d33f = e33/C33 and e31f = e31 − e33·C13/C33 are a clamped film's, kt² = e33²/(e33² + ε₀·ε33·C33), and the sound speed is the longitudinal one at open circuit. The effective polar frequency is that at which one vibration with all the Born charges' strength would give the ions' part of the permittivity. The shifts are means along axis 3, for a field or a strain along it, and linearity is tested only there. Coordinations are Hoppe's effective ones.", "known_errors": ["Mean errors of r²SCAN+rVV10 against measurements at room temperature, with marks that were set beforehand: undoped wurtzites' stiffness, 5% on 15 values (mark 10%); undoped wurtzites' piezoelectric constants, 17% on 6 values (mark 20%); undoped wurtzites' static permittivity, 8% on 5 values (mark 15%); AlScN's stiffness, 5% on 14 values (mark 10%) and 8% on 6 changes with doping (mark 50%); AlScN's piezoelectric constants e, 10% on 11 values (mark 20%) and 22% on 2 changes with doping (mark 50%); AlScN's piezoelectric constants d, 13% on 7 values (mark 30%); d33 in wurtzite alloys other than AlScN, 57% on 4 values (mark 30%), which misses; their gain in d33, 37% on 6 changes with doping (mark 50%); AlN alloys' coupling, 36% on 7 values (mark 30%) and 65% on 2 changes with doping (mark 50%), which misses; AlN alloys' sound speed, 6% on 5 values (mark 7%) and 20% on 3 changes with doping (mark 50%); AlN alloys' static permittivity, 19% on 8 values (mark 20%); wurtzites' optical permittivity, 12% on 11 values (mark 10%) and 37% on 5 changes with doping (mark 50%), which misses.", "For AlN and its alloys alone, the sizes were off by these amounts: static permittivity −35 to +15% (9 values); constants e −13 to +24% (14 values); constants d −22 to +28% (9 values); coupling −4 to +94% (7 values); stiffness −16 to +14% (19 values); optical permittivity −6 to −3% (3 values).", "Most alloys' measured values are films' or resonators', and laboratories differ by up to about half, so that error may not all be the method's. Strained films, GaN's piezoelectric constants and hosts other than AlN, GaN and ZnO weren't checked against measurements.", "Against denser k-meshes, in three alloys, the semilocal permittivities, stiffnesses and e33 moved by 0.2% at most, and the shears' e by under 2%.", "In 8 polar cells VASP, along our DFT code's patterns of shifts, differed on average by 12.6% in the ions' part of ε33, 1.2% in e33 and 0.3% in C33.", "In 12 nitride alloys, the standard deviation between two or three quasi-random arrangements was 0 to 8% in e33, 1 to 12% in d33f and 0 to 5% in ε33."], "phases": {"wurtzite": {"static_permittivity_33": {"r²SCAN+rVV10": 9.5, "r²SCAN": 9.53, "PBEsol": 10.18, "LDA": 9.9, "HSE06": 9.47}, "static_permittivity_11": {"r²SCAN+rVV10": 8.06, "r²SCAN": 8.08, "PBEsol": 8.59, "LDA": 8.37, "HSE06": 8.0}, "optical_permittivity_33": {"r²SCAN+rVV10": 4.56, "r²SCAN": 4.55, "PBEsol": 4.98, "LDA": 4.87, "HSE06": 4.46}, "optical_permittivity_11": {"r²SCAN+rVV10": 4.36, "r²SCAN": 4.35, "PBEsol": 4.74, "LDA": 4.64, "HSE06": 4.27}, "e33_C_per_m2": {"r²SCAN+rVV10": 1.49, "r²SCAN": 1.44, "PBEsol": 1.55, "LDA": 1.61, "HSE06": 1.51}, "e31_C_per_m2": {"r²SCAN+rVV10": -0.6, "r²SCAN": -0.58, "PBEsol": -0.63, "LDA": -0.66, "HSE06": -0.6}, "e15_C_per_m2": {"r²SCAN+rVV10": -0.34, "r²SCAN": -0.32, "PBEsol": -0.36, "LDA": -0.38, "HSE06": -0.34}, "d33_pm_per_V": {"r²SCAN+rVV10": 5.2, "r²SCAN": 5.0, "PBEsol": 6.1, "LDA": 6.0, "HSE06": 5.4}, "d31_pm_per_V": {"r²SCAN+rVV10": -2.2, "r²SCAN": -2.1, "PBEsol": -2.6, "LDA": -2.6, "HSE06": -2.2}, "d15_pm_per_V": {"r²SCAN+rVV10": -3.0, "r²SCAN": -2.8, "PBEsol": -3.5, "LDA": -3.5, "HSE06": -3.0}, "d33f_pm_per_V": {"r²SCAN+rVV10": 3.98, "r²SCAN": 3.86, "PBEsol": 4.5, "LDA": 4.45, "HSE06": 4.06}, "e31f_C_per_m2": {"r²SCAN+rVV10": -1.02, "r²SCAN": -0.98, "PBEsol": -1.11, "LDA": -1.15, "HSE06": -1.04}, "thickness_coupling_kt2_percent": {"r²SCAN+rVV10": 6.6, "r²SCAN": 6.2, "PBEsol": 7.2, "LDA": 7.6, "HSE06": 6.8}, "C33_GPa": {"r²SCAN+rVV10": 374, "r²SCAN": 373, "PBEsol": 346, "LDA": 363, "HSE06": 370}, "C11_GPa": {"r²SCAN+rVV10": 391, "r²SCAN": 389, "PBEsol": 363, "LDA": 380, "HSE06": 390}, "C12_GPa": {"r²SCAN+rVV10": 138, "r²SCAN": 135, "PBEsol": 133, "LDA": 141, "HSE06": 138}, "C13_GPa": {"r²SCAN+rVV10": 107, "r²SCAN": 104, "PBEsol": 106, "LDA": 111, "HSE06": 108}, "C44_GPa": {"r²SCAN+rVV10": 115, "r²SCAN": 115, "PBEsol": 104, "LDA": 108, "HSE06": 115}, "sound_speed_along_c_km_per_s": {"r²SCAN+rVV10": 10.49, "r²SCAN": 10.48, "PBEsol": 10.16, "LDA": 10.3, "HSE06": 10.46}, "gap_eV": {"r²SCAN+rVV10": 3.66, "r²SCAN": 3.66, "PBEsol": 3.05, "LDA": 3.24, "HSE06": 4.55}, "lattice_constants_A": {"r²SCAN+rVV10": [3.125, 5.014], "r²SCAN": [3.129, 5.021], "PBEsol": [3.133, 5.024], "LDA": [3.108, 4.986], "HSE06": [3.126, 5.01]}, "what_explains_them_in_r²SCAN+rVV10": {"c_over_a": 1.605, "mean_u": 0.3812, "least_and_most_buckling_of_a_column_A": [0.51, 0.63], "volume_per_cation_site_A3": 21.2, "density_g_per_cm3": 3.635, "by_element": {"Al": {"coordination": 4.0, "bond_A": 1.891, "bader_charge_e": 2.5, "born_charge_11_33_e": [2.54, 2.7], "shift_against_N_pm_per_MV_per_cm": 0.21, "shift_against_N_pm_per_percent_of_strain": 0.91}, "Zn": {"coordination": 4.0, "bond_A": 2.024, "bader_charge_e": 1.09, "born_charge_11_33_e": [1.76, 1.86], "shift_against_N_pm_per_MV_per_cm": 0.21, "shift_against_N_pm_per_percent_of_strain": 1.05}, "Sn": {"coordination": 4.0, "bond_A": 2.038, "bader_charge_e": 2.05, "born_charge_11_33_e": [3.14, 3.47], "shift_against_N_pm_per_MV_per_cm": 0.29, "shift_against_N_pm_per_percent_of_strain": 1.6}, "N": {"coordination": 3.9, "bond_A": 1.899, "bader_charge_e": -2.42, "born_charge_11_33_e": [-2.54, -2.69]}}, "effective_polar_frequency_11_33_per_cm": [656, 602], "ions'_part_of_the_permittivity_33": {"linear": 4.94, "between fields of ±1 MV/cm": 4.94}, "with_the_ions_clamped": {"e33_C_per_m2": -0.46, "C33_GPa": 466}, "ions'_part_of_e33_C_per_m2": {"linear": 1.95, "between strains of ±0.5%": 1.95}}}}, "changes": {"from": "AlN, stress-free", "the wurtzite phase's static permittivity along c": {"r²SCAN+rVV10": 0.35, "r²SCAN": 0.36, "PBEsol": 0.39, "LDA": 0.37, "HSE06": 0.32, "methods_agree_on_the_sign": "yes"}, "the wurtzite phase's e33, in C/m²": {"r²SCAN+rVV10": -0.02, "r²SCAN": -0.02, "PBEsol": -0.04, "LDA": -0.03, "HSE06": -0.02, "methods_agree_on_the_sign": "yes"}, "the wurtzite phase's d33 with its plane clamped, in pm/V": {"r²SCAN+rVV10": 0.06, "r²SCAN": 0.05, "PBEsol": 0.02, "LDA": 0.02, "HSE06": 0.04, "methods_agree_on_the_sign": "too close to tell"}, "the wurtzite phase's thickness coupling kt², in %": {"r²SCAN+rVV10": -0.2, "r²SCAN": -0.2, "PBEsol": -0.4, "LDA": -0.3, "HSE06": -0.3, "methods_agree_on_the_sign": "yes"}, "the wurtzite phase's C33, in GPa": {"r²SCAN+rVV10": -10, "r²SCAN": -11, "PBEsol": -8, "LDA": -8, "HSE06": -11, "methods_agree_on_the_sign": "yes"}}, "r²SCAN+rVV10_structure_of_the_wurtzite_phase": {"cell_A": [[9.374, 0.0, 0.0], [0.0, 10.824, 0.0], [0.0, 0.0, 10.028]], "fractional_positions": {"Al": "0.0001 0.0011 0.9990; 0.1666 0.2492 0.9990; 0.0009 0.1663 0.2493; 0.1633 0.4148 0.2450; 0.0003 0.9997 0.4996; 0.1651 0.2456 0.5001; 0.0001 0.1666 0.7490; 0.1635 0.4150 0.7548; 0.9987 0.5002 0.9995; 0.1650 0.7511 0.9995; 0.0044 0.6665 0.2513; 0.1657 0.9183 0.2498; 0.9950 0.4995 0.5022; 0.1631 0.7555 0.5009; 0.0010 0.6659 0.7497; 0.1662 0.9181 0.7509; 0.3325 0.0010 0.9971; 0.4998 0.2484 0.0000; 0.3318 0.1667 0.2498; 0.5001 0.4100 0.2425; 0.5018 0.2434 0.4998; 0.3341 0.1657 0.7497; 0.3332 0.4999 0.0015; 0.4982 0.7523 0.9939; 0.3282 0.6699 0.2460; 0.4978 0.9227 0.2505; 0.5000 0.7573 0.5062; 0.3310 0.6704 0.7544; 0.4993 0.9196 0.7509; 0.6672 0.0005 0.9990; 0.8334 0.2489 0.9985; 0.6676 0.1649 0.2492; 0.8370 0.4117 0.2502; 0.6676 0.9991 0.4999; 0.8334 0.2478 0.5000; 0.6658 0.1657 0.7486; 0.8338 0.4155 0.7503; 0.6671 0.4971 0.9949; 0.8363 0.7522 0.9939; 0.8362 0.9220 0.2508; 0.6726 0.4962 0.5072; 0.8369 0.7526 0.5057; 0.6676 0.6666 0.7510; 0.8342 0.9186 0.7498", "Zn": "0.3324 0.0014 0.5021; 0.5031 0.4122 0.7570", "Sn": "0.3341 0.4983 0.5004; 0.6665 0.6679 0.2501", "N": "0.0003 0.0020 0.1883; 0.1653 0.2501 0.1880; 0.9988 0.1655 0.4394; 0.1534 0.4119 0.4350; 0.9999 0.0008 0.6900; 0.1664 0.2508 0.6904; 0.0001 0.1669 0.9390; 0.1656 0.4170 0.9441; 0.9981 0.5012 0.1898; 0.1649 0.7509 0.1886; 0.9990 0.6651 0.4415; 0.1558 0.9134 0.4352; 0.0002 0.4992 0.6911; 0.1655 0.7513 0.6905; 0.0004 0.6660 0.9393; 0.1647 0.9162 0.9417; 0.3315 0.0010 0.1884; 0.5007 0.2451 0.1897; 0.3323 0.1786 0.4350; 0.5141 0.4117 0.4344; 0.3319 0.9991 0.7039; 0.5002 0.2396 0.6858; 0.3327 0.1680 0.9409; 0.4988 0.4160 0.9576; 0.3325 0.5010 0.1959; 0.4891 0.7565 0.1838; 0.3341 0.6786 0.4360; 0.5111 0.9130 0.4356; 0.3234 0.5053 0.7015; 0.4993 0.7505 0.6946; 0.3317 0.6672 0.9430; 0.5012 0.9178 0.9410; 0.6680 0.9991 0.1888; 0.8342 0.2482 0.1892; 0.6694 0.1645 0.4384; 0.8337 0.4147 0.4394; 0.6680 0.9986 0.6901; 0.8334 0.2495 0.6898; 0.6671 0.1665 0.9396; 0.8345 0.4155 0.9400; 0.6698 0.4898 0.1864; 0.8452 0.7564 0.1856; 0.6670 0.6657 0.4545; 0.8339 0.9156 0.4402; 0.6767 0.5044 0.6911; 0.8349 0.7515 0.6938; 0.6673 0.6670 0.9439; 0.8339 0.9180 0.9394"}}, "run_times": ["one phase's search with PET-MAD, and its r²SCAN+rVV10 relaxations in our DFT code, 2 runs (96 atoms): 110 to 146 s each on 8 vCPUs (AMD EPYC, Intel Xeon).", "r²SCAN+rVV10 relaxations and responses to fields and strains, for 1 phase, in our DFT code (96 atoms): 600 s on 16 vCPUs (Intel Xeon).", "the phases relaxed again in r²SCAN, in our DFT code, with steps from PET-MAD (96 atoms): 51 s on 8 vCPUs (Intel Xeon).", "r²SCAN relaxations and responses to fields and strains, for 1 phase, in our DFT code (96 atoms): 529 s on 16 vCPUs (AMD EPYC).", "the phases relaxed again in PBEsol, in our DFT code, with steps from PET-MAD (96 atoms): 85 s on 8 vCPUs (Intel Xeon).", "PBEsol relaxations and responses to fields and strains, for 1 phase, in our DFT code (96 atoms): 295 s on 16 vCPUs (Intel Xeon).", "the phases relaxed again in LDA, in our DFT code, with steps from PET-MAD (96 atoms): 38 s on 8 vCPUs (AMD EPYC).", "LDA relaxations and responses to fields and strains, for 1 phase, in our DFT code (96 atoms): 403 s on 16 vCPUs (Intel Xeon).", "HSE06 relaxations and responses to fields and strains, for 1 phase, in our DFT code (96 atoms): 5,073 s on 16 vCPUs (Intel Xeon 6975P-C)."]}